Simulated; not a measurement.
{"formula": "FeBr3", "space_group": "R-3", "property": "refractive index and optical absorption", "method": {"name": "r²SCAN+U+rVV10 by independent particles, moved to HSE06's gap, without excitons, local fields, phonons or spin–orbit coupling", "program": "dft", "known_error": "We have no test on magnets, and in our tests on 54 other crystals with direct gaps over 1.2 eV, it missed the refractive index measured below the gap by 3% on average."}, "notes": ["In a magnet one shift for all transitions is crude, and those within an ion's own shell, which colour many such crystals, are missing. Local fields would lower the index and the absorption most for light polarised perpendicular to its layers. In our tests on four layered semiconductors, that index less the one within the layers was 0.2 to 0.6 too high, so a large birefringence may be half the real one, and a small one many times too small or of the wrong sign.", "The onsets share the error of HSE06's gap. In our tests on 44 magnetic insulators of 3d metals, HSE06 missed the measured gap, mostly an edge of absorption, by 0.7 eV on average, and was usually too wide.", "The remaining notes are on the crystal's structure and ground state.", "In our tests on five chlorides and bromides, the gap in r²SCAN with a U was up to 1.5 eV too narrow.", "r²SCAN+U+rVV10 can choose the wrong magnetic order, or give one to a crystal that really has none."], "values": {"refractive_index_at_long_wavelengths": 2.32, "electronic_permittivity": 5.37, "refractive_index_at_589_nm": 2.74, "refractive_index_at_589_nm_by_polarisation": {"across c": 2.84, "along c": 2.53}, "birefringence_at_long_wavelengths": 0.121, "birefringence_at_589_nm": 0.311, "abbe_number": null, "onset_of_direct_absorption_at_1_per_μm_eV": 2.36, "onset_above_band_gap_eV": 0.09, "onset_of_direct_absorption_at_10_per_μm_eV": 2.48, "direct_absorption_at_589_nm_per_μm": 0, "efficiency_of_an_ideal_solar_cell_0.5_μm_thick_by_direct_absorption_percent": 14.4}, "structure": {"cell": {"a": 6.43, "c": 18.416}, "sites": [["Fe", "6c", 0, 0, 0.1664], ["Br", "18f", 0.0009, 0.3529, 0.4202]], "relaxed_in": "r²SCAN+U+rVV10 (U = 2.5 eV on Fe)", "starting_structure": "a calculated one from the Materials Project"}, "ground_state": {"method": "r²SCAN+U+rVV10", "program": "dft", "energy_above_hull_meV_per_atom": 0, "magnetic_order": "antiferromagnetic"}, "notes_on_the_results": {"notes": ["Every transition is moved up by 0.55 eV, which makes the least direct gap 2.36 eV, as in HSE06. The band gap in HSE06 is 2.27 eV, and without phonons nothing is absorbed between the two.", "The transition across r²SCAN+U+rVV10's least direct gap is weak: its Kane energy 2|p|²/m is 0.20 eV, as a mean over polarisations (0.29 across c and 0.01 along c). Several states lie at each end, and the Kane energy is summed over those at one end. The first transition at that point whose mean Kane energy is 1 eV or more lies 0.13 eV higher.", "Some polarisation reaches 1 per μm at 2.36 eV, and at 2.46 eV all of them do, a spread of 0.10 eV. By axis, it is first reached at 2.36 eV across c and 2.46 eV along c.", "Up to 9 eV, the mean ε₂, smoothed, has peaks of 7.8 at 3.1 eV and 2.6 at 5.5 eV.", "The mean index rises by 0.7397 from 656 to 486 nm, for an Abbe number of 2.4, which doesn't count, since the crystal absorbs at or near those wavelengths.", "Sunlight (AM1.5G) offers 9.4 mA/cm² above the band gap of 2.27 eV, of which a film 500 nm thick on a mirror, with no reflection at its front, absorbs 7.9 by direct transitions. With only the radiative loss of a perfect absorber with that gap, a film's efficiency would be 14.4%."]}, "run_times": {"this_property": ["HSE06 single point with band energies (16 atoms, 25 k-points, bands at 7 k-points, spin-polarised): 61 s on 16 vCPUs (AMD EPYC).", "r²SCAN+U+rVV10 single point with independent-particle optics, 2 runs (16 atoms, 100 k-points, spin-polarised): 32 s (1 k-point for the optics, 50 empty bands) and 21 min (99 empty bands) on 16 vCPUs (AMD EPYC).", "Together these used 5.9 vCPU-hours."]}}